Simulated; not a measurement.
{"formula": "SrCdCo2F8", "space_group": "Cmmm", "property": "magnetic ground state among collinear orders", "method": {"name": "r²SCAN+U (U = 2.3 eV on Co)", "program": "dft", "known_error": "On oxides and halides with a U in our tests, it told rightly whether a magnet has a net moment or is an antiferromagnet in 158 of 184, missed measured ordered moments by 0.3 μB on average, and gave an order to 10 of 11 that really have none. Its competing phases and elements may have used any of our builds. Put on one zero, their energies agreed within 0.13 meV per atom in nine of ten, but about one magnetic run in fifty ended in another state."}, "notes": ["The moments are spins alone, and a site's is that within a sphere whose radius is about 0.4 of its atom's shortest bond.", "In our tests on five chlorides and bromides, the gap in r²SCAN with a U was up to 1.5 eV too narrow. We have tested no fluoride, whose gap may be several eV too narrow."], "caution": "Some of these results are doubtful; see the notes after them.", "structure": {"cell": {"a": 7.069, "b": 7.163, "c": 6.79}, "sites": [["Sr", "2a", 0, 0, 0], ["Cd", "2d", 0, 0, 0.5], ["Co", "4l", 0, 0.5, 0.2564], ["F", "4i", 0, 0.33, 0], ["F", "4j", 0, 0.317, 0.5], ["F", "8o", 0.2183, 0, 0.2654]], "relaxed_in": "r²SCAN+U (U = 2.3 eV on Co)", "starting_structure": "a calculated one from the Alexandria database"}, "values": {"magnetic_order": "antiferromagnetic", "kind_of_order_is_decided_in_this_method": true, "net_moment_μB_per_formula_unit": 0.0, "site_moments_μB": {"Co": [2.63, -2.63]}, "list_of_orders": [{"order": "the ground state's order (spins opposed in all of the Co–Co pairs at 3.31 Å, all at 3.48 Å and none at 5.03 Å)", "energy_meV_per_magnetic_atom": -2.9}, {"order": "spins opposed in all of the Co–Co pairs at 3.31 Å, all at 3.48 Å and half at 5.03 Å", "energy_meV_per_magnetic_atom": -2.9}, {"order": "spins opposed in none of the Co–Co pairs at 3.31 Å, all at 3.48 Å and all at 5.03 Å", "energy_meV_per_magnetic_atom": -2.7}, {"order": "spins opposed in none of the Co–Co pairs at 3.31 Å, all at 3.48 Å and half at 5.03 Å", "energy_meV_per_magnetic_atom": -2.7}, {"order": "parallel spins", "energy_meV_per_magnetic_atom": 0}]}, "ground_state": {"method": "r²SCAN+U", "program": "dft", "energy_above_hull_meV_per_atom": 82}, "notes_on_the_results": {"notes": ["By their coarse meshes of k-points, the list's energies can be several meV off.", "Spins are opposed in all of the Co–Co pairs at 3.31 Å and in all at 3.48 Å. The spins form alternating (001) layers, 3.3 to 3.5 Å apart.", "This is the lowest state found from 13 collinear starts. The list's distances and energies, per Co, are from rougher runs with fewer k-points, on the structure relaxed from parallel spins. With the full k-points, and relaxed only where that promised a gain, this state lies 2.9 meV per Co below parallel spins. Relaxing this order promised next to no gain, so its structure is the one to which the parallel start relaxed. The list leaves out further states, from −2.5 up.", "The electrons with a U may settle in several states, and this is the lowest that a search found in this cell."]}}